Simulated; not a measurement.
{"formula": "Cu2In2TeS3", "space_group": "C2", "property": "point defect", "of": {"defect": "In vacancy"}, "method": {"name": "HSE06 supercell at one k-point, with the atoms held where r²SCAN left them after a search in PBEsol, and corrected for its size", "program": "VASP 6.6.1, with our DFT code for the band gap and the permittivities, and pydefect 0.10.1 for the correction"}, "notes": ["Charges from +1 to −3 were calculated, in a supercell of 48 atoms whose images lie 10.7 Å apart. There, at one mean-value k-point, away from Γ, VASP relaxed 35 defect structures with PBEsol, and then, with r²SCAN, the best at each charge that the defect held. A relaxation stops, often at its first step in the second functional, once it is predicted to gain under 4 meV more in the first or 8 meV in the second, and that gain is counted. One that runs out of steps may have up to 50 meV left. The size correction (after Kumagai and Oba) uses a static permittivity of 11.4 to 12.5 by axis, from our DFT code's perturbation theory with r²SCAN. That functional gives this crystal a direct gap of only 0.34 eV, so the permittivity is a rough one, from a coarse k-mesh that avoids the points of high symmetry.", "The remaining notes are on the crystal's structure and ground state.", "r²SCAN puts Cu's and Ag's filled d levels too high, so such a compound's gap is typically 0.6 to 1.1 eV too narrow, and can close."], "caution": "Some of these results are doubtful; see the notes after them.", "structure": {"cell": {"a": 12.778, "b": 5.715, "c": 5.678, "beta": 116.22}, "sites": [["Cu", "4c", 0.1382, 0, 0.415], ["In", "4c", 0.1297, 0.4597, 0.8648], ["Te", "2a", 0, 0.7695, 0], ["S", "2b", 0, 0.1974, 0.5], ["S", "4c", 0.2498, 0.7282, 0.7255]], "relaxed_in": "r²SCAN", "starting_structure": "a calculated one from the Open Quantum Materials Database"}, "values": {"host_band_gap_eV": 1.04}, "ground_state": {"method": "r²SCAN", "program": "our DFT code", "energy_above_hull_meV_per_atom": 29, "magnetic_order": "none"}, "notes_on_the_results": {"notes": ["VASP then ran HSE06 on five of the defect's structures and on the perfect cell, with the atoms held. Those are the states that were stable in r²SCAN or might become so, and the hybrid hasn't tested any other charge. The valence-band top is the perfect cell's highest level, moved by r²SCAN's step from its k-point to the true top, and the gap of 1.0 eV is HSE06's by our DFT code. These values leave out spin–orbit coupling, which narrows the ground state's gap by 0.02 eV.", "A carrier is widely spread in the hybrid. In so small a cell its exchange with itself and the size correction then make its level too deep, so that isn't settled. In our tests such acceptors came out 0.15 to 0.35 eV deeper than measured.", "As the Fermi level rises through the gap, the defect's charge seems to go from 0 to −1, then −2. (0/−1) isn't settled, and came out 0.05 eV above the valence-band top and 0.99 eV below the conduction-band bottom. (−1/−2) isn't settled, and came out 0.88 eV above the valence-band top and 0.17 eV below the conduction-band bottom. No positive state was found to be stable in the gap (though the crossing (+1/0) lies only 0.27 eV inside the valence band).", "Counting from the valence-band top, the study from r²SCAN's energies, in the same gap, has (0/−1) shallow, about 0.045 eV from the valence-band top by a hydrogen-like model; (−1/−3) at 0.94 eV.", "At a charge of −2, with one unpaired electron, its 3 nearest S (at first 2.50 to 2.53 Å away) move about 0.05 Å inwards, and its nearest Te (at first 2.76 Å away) moves about 0.4 Å inwards. At a charge of −1, its 3 nearest S (at first 2.50 to 2.53 Å away) move by up to 0.5 Å inwards, and its nearest Te (at first 2.76 Å away) moves about 0.8 Å inwards, and one S and one Te have formed a bond of 2.58 Å. At a charge of 0, with one unpaired electron, its 3 nearest S (at first 2.50 to 2.53 Å away) move about 0.05 Å inwards, and its nearest Te (at first 2.76 Å away) moves about 0.45 Å inwards.", "At a charge of +1, HSE06 leaves a force of 0.7 eV/Å, net of any in the perfect cell, on an atom of a localised state that misses being stable by 0.27 eV, so that state might gain up to some tenths of an eV by relaxing. At a charge of 0 and −2 a carrier has a wide orbital, which in so small a cell gains up to 0.12 eV too much by exchange with itself, so it may be bound that much less.", "At a charge of −1 or above, the vacancy's holes can bond the anions around it in many ways. So further starting structures brought those anions together, or moved one towards the empty site. The most promising new structures, if any, were also relaxed in r²SCAN, and count where it finds them clearly lower. A still lower one isn't ruled out. That near the conduction-band bottom, and at so high a charge, (−1/−2) may not lie in the gap at all, given the error of the correction for the cell's size.", "The study in r²SCAN has these doubts, which the hybrid hasn't tested. With the Fermi level at the conduction-band bottom, Cu on In's site and a distant vacancy of Cu together cost 1.3 eV less, so there this vacancy may turn into such a pair."], "on_the_method": {"known_error": "This sort of defect wasn't checked systematically, but donors' levels deeper than 0.1 eV were 0.3 eV from measured ones on average, and anion vacancies' 0.5 eV."}}, "run_times": {"this_property": ["Our DFT code, r²SCAN single point (8 atoms, 48 k-points): 7 s on 4 vCPUs (Intel Xeon 6975P-C).", "Our DFT code, HSE06 single point (8 atoms, 75 k-points): 71 s on 16 vCPUs (AMD EPYC).", "Our DFT code, r²SCAN single point with band energies (8 atoms, 5×5×5 k-mesh, bands at 4 k-points): 12 s on 4 vCPUs (AMD EPYC).", "Our DFT code, r²SCAN DFPT permittivity and Born charges with their ground state (8 atoms, 48 k-points): 5.6 min on 4 vCPUs (Intel Xeon 6975P-C).", "Our DFT code, r²SCAN DFPT Γ-point phonons with their ground state (8 atoms, 48 k-points): 58 min on 4 vCPUs (Intel Xeon 6975P-C).", "pydefect, finite-size charge corrections, 42 runs: 2 to 4 s each on 4 vCPUs, summing to 98 s.", "Its runs, timed or not, include those on the perfect crystal, and the semilocal search for the defect's structures."]}}